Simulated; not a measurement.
{"formula": "Ni3C", "space_group": "R-3c", "property": "Bader charges", "method": {"name": "r²SCAN, with Bader's analysis of the density", "program": "our DFT code", "known_error": "In our tests on over 100 crystals, our DFT code's and VASP's mean charges of an element differed by 0.01 e in the median, and by about 0.3 e at most, in perchlorates, where our DFT code's match a calculation with all the electrons."}, "notes": ["A Bader charge is not an oxidation state: in a salt it's usually smaller, and in an alloy it also counts how the atoms share the space.", "Our own script averages the atoms' charges, and gives any maximum of the density on a bond between two like atoms of a non-metal or metalloid to those atoms.", "Electrons between the atoms, as in an electride, count as an atom's unless the density has a maximum there."], "values": {"mean_charges_e": {"Ni": 0.3, "C": -0.91}, "mean_basin_volumes_Å3": {"Ni": 10.2, "C": 7.6}}, "structure": {"cell": {"a": 4.551, "c": 12.817}, "sites": [["Ni", "18e", 0.3273, 0, 0.25], ["C", "6b", 0, 0, 0]], "relaxed_in": "r²SCAN", "starting_structure": "a calculated one from the Materials Project"}, "ground_state": {"method": "r²SCAN", "program": "our DFT code", "energy_above_hull_meV_per_atom": 76, "magnetic_order": "none"}, "run_times": {"this_property": ["Our DFT code, r²SCAN single point with Bader charges (8 atoms, 11×11×11 k-mesh): 27 s on 4 vCPUs (Intel Xeon)."]}}